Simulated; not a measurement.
{"formula": "Ag2ZnZr2F14", "space_group": "C2/m", "property": "effective masses", "method": {"name": "r²SCAN without spin–orbit coupling or phonons, as the bare bands' conductivity masses, averaged over each edge's carriers at 300 K", "program": "The DFT code and BoltzTraP2 26.3.1"}, "notes": ["A carrier's mass is the harmonic mean over directions.", "The distance to the next band is the least at one k-point, among the states within 0.1 eV of the edge.", "The masses are averaged over magnetic domains.", "The moments are held in their order, which a real crystal may have lost at 300 K. Another order, even of nearly the same energy, can halve or double a heavy mass.", "The remaining notes are on the crystal's structure and ground state.", "A crystal with this formula and space group has been made, but this one began from another, predicted structure, and needn't have the same arrangement of atoms.", "r²SCAN can choose the wrong magnetic order, or give one to a crystal that really has none."], "caution": "Some of these results are doubtful; see the notes after them.", "values": {"electron_mass_mₑ": 4.7, "electron_masses_by_direction_mₑ": {"along b": 1.8, "along a": 19, "along c": 38}, "electron_density_of_states_mass_mₑ": 6.3, "effective_density_of_conduction_states_at_300_K_per_cm3": 4e+20, "distance_to_the_next_conduction_band_of_its_spin_eV": 0.06, "hole_mass_mₑ": 4.5, "hole_masses_by_direction_mₑ": {"along b": 1.8, "at 19° from [10−1]": 14, "at 19° from [101]": 34}, "hole_density_of_states_mass_mₑ": 5.6, "effective_density_of_valence_states_at_300_K_per_cm3": 3.3e+20, "distance_to_the_next_valence_band_of_its_spin_eV": 0.09}, "structure": {"cell": {"a": 9.022, "b": 6.643, "c": 9.157, "beta": 91}, "sites": [["Ag", "4i", 0.1915, 0, 0.3881], ["Zn", "2a", 0, 0, 0], ["Zr", "4i", 0.392, 0, 0.7947], ["F", "2b", 0, 0.5, 0], ["F", "2c", 0, 0, 0.5], ["F", "4i", 0.1926, 0, 0.8866], ["F", "4i", 0.4011, 0, 0.2872], ["F", "8j", 0.0846, 0.202, 0.1428], ["F", "8j", 0.1835, 0.32, 0.3796]], "relaxed_in": "r²SCAN", "starting_structure": "a calculated one from the Alexandria database"}, "ground_state": {"method": "r²SCAN", "program": "dft", "energy_above_hull_meV_per_atom": 7, "magnetic_order": "antiferromagnetic"}, "notes_on_the_results": {"notes": ["The gap of these bands, 1.09 eV, is well under HSE06's, 2.96, so their edges may be other states than the real ones, or have other shapes.", "The magnetic cell is twice as large as the crystal's primitive cell. That folds the bands, so the next band can be the same one, brought from another wavevector.", "The remaining notes are on the crystal's structure and ground state.", "Without a U, the gap in r²SCAN of a compound with moments on an open d shell can be several times too narrow."], "on_the_method": {"known_error": "We have no test on magnets or on bands as narrow as its electrons' and holes', whose masses depend strongly on the functional, and whose real carriers often hop as small polarons."}}, "run_times": {"this_property": ["r²SCAN single point with band energies, 9 runs (38 atoms, 64 k-points, spin-polarised): from 77 s (bands at 55 k-points) to 3.2 min (bands at 160 k-points) on 16 vCPUs (AMD EPYC), summing to 19 min.", "BoltzTraP2, band interpolation and Boltzmann transport (38 atoms, 10 bands, 574 irreducible k-points): 8 s on 4 vCPUs (AMD EPYC).", "Together these used 5.1 vCPU-hours."]}}